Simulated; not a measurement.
{"formula": "NiSbBO5", "space_group": "C2/c", "property": "Bader charges", "method": {"name": "r²SCAN+U (U = 2.4 eV on Ni), with Bader's analysis of the density", "program": "our DFT code", "known_error": "In our tests on over 100 crystals, our DFT code's and VASP's mean charges of an element differed by 0.01 e in the median, and by about 0.3 e at most, in perchlorates, where our DFT code's match a calculation with all the electrons."}, "notes": ["Sites are numbered by element in the order of the structure's list, and are given only where an element's atoms differ by 0.05 e or more.", "A Bader charge is not an oxidation state: in a salt it's usually smaller, and in an alloy it also counts how the atoms share the space.", "Our own script averages the atoms' charges, and gives any maximum of the density on a bond between two like atoms of a non-metal or metalloid to those atoms.", "The values leave out spin–orbit coupling.", "The remaining notes are on the crystal's structure and ground state.", "In our tests on oxides of divalent Mn or Ni, the gap in r²SCAN with a U was mostly too narrow, by up to 1.8 eV.", "r²SCAN+U can choose the wrong magnetic order, or give one to a crystal that really has none."], "structure": {"cell": {"a": 6.263, "b": 7.943, "c": 7.098, "beta": 115.38}, "sites": [["Ni", "4e", 0, 0.3529, 0.25], ["Sb", "4a", 0, 0, 0], ["B", "4e", 0, 0.6845, 0.25], ["O", "4e", 0, 0.1056, 0.25], ["O", "8f", 0.1238, 0.2095, 0.6563], ["O", "8f", 0.1633, 0.4361, 0.9086]], "relaxed_in": "r²SCAN+U (U = 2.4 eV on Ni)", "starting_structure": "a calculated one from the Alexandria database"}, "values": {"mean_charges_e": {"Ni": 1.37, "Sb": 3.15, "B": 2.43, "O": -1.39}, "charges_of_unlike_sites_e": {"O1": -1.29, "O2": -1.43, "O3": -1.4}, "mean_basin_volumes_Å3": {"Ni": 10.2, "Sb": 8.6, "B": 1.2, "O": 12.0}}, "ground_state": {"method": "r²SCAN+U", "program": "our DFT code", "energy_above_hull_meV_per_atom": 137, "magnetic_order": "antiferromagnetic"}, "run_times": {"this_property": ["Our DFT code, r²SCAN+U single point with Bader charges (16 atoms, 294 k-points, spin-polarised): 60 s on 16 vCPUs (AMD EPYC)."]}}